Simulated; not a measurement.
{"formula": "NdAl3(BO3)4", "space_group": "R32", "property": "Pockels effect", "method": {"name": "r²SCAN perturbation theory for χ⁽²⁾, the Raman tensors, the Born charges and the vibrations at Γ, in a clamped cell at 0 K and at low optical frequency", "program": "Our DFT code, with our own scripts for combining those by Veithen, Gonze and Ghosez's formula", "known_error": "In our tests on ten bulk crystals with gaps over 1.5 eV in r²SCAN, a main entry was typically 16% from the measured one and 0.6 to 1.3 times it, but three or four times off against films of AlN and GaN, and other entries were rougher."}, "notes": ["r is in Voigt's notation, with x along a and z along c. Symmetry gives the entries that aren't listed, and all change sign in the inverted crystal.", "Each largest value is over all polarisations of the light and directions of the field. The field's sense, which isn't given, is the one that makes r positive, and its parts' signs follow that.", "A field E changes the refractive index n by −n³rE/2.", "The tests that give the known error had no compound of Nd.", "The remaining notes are on the crystal's structure and ground state.", "Nd is calculated as trivalent, with its 4f electrons held in the core, so their moment and levels are left out. Its PAW file is pslibrary's, regenerated with an added f projector that was set by agreement with VASP.", "The gap in r²SCAN is usually too narrow, but the 4f levels that are left out, above all Pr's and Tb's, can really lie inside a wide gap, and make the real one narrower still."], "structure": {"cell": {"a": 9.34, "c": 7.308}, "sites": [["Nd", "3a", 0, 0, 0], ["Al", "9d", 0.4437, 0, 0], ["B", "3b", 0, 0, 0.5], ["B", "9e", 0.5588, 0, 0.5], ["O", "9e", 0.1487, 0, 0.5], ["O", "9e", 0.4101, 0, 0.5], ["O", "18f", 0.0339, 0.8133, 0.1927]], "relaxed_in": "r²SCAN", "starting_structure": "a calculated one from the Materials Project"}, "values": {"largest_r_pm_per_V": 1.46, "largest_n3r_pm_per_V": 8.38, "largest_n3r_over_the_permittivity_along_the_field_pm_per_V": 0.87, "of_the_largest_r": {"light_polarised": "at θ = 86° from z and φ = 30° from x", "field": "along b", "electrons_part_pm_per_V": 0.78, "ions_part_pm_per_V": 0.68, "clamped_permittivity_along_the_field": 9.61, "vibrations_that_give_most": [{"frequency_cm-1": 108, "part_pm_per_V": 0.2, "kinetic_energy": "55% on Nd and 31% on O"}, {"frequency_cm-1": 411, "part_pm_per_V": 0.15, "kinetic_energy": "55% on O, 30% on Al and 13% on B"}, {"frequency_cm-1": 531, "part_pm_per_V": 0.08, "kinetic_energy": "56% on O and 42% on Al"}]}, "r_pm_per_V": {"r11": 1.45, "r41": 0.09}, "electrons_parts_pm_per_V": {"r11": 0.78, "r41": 0.0}, "ions_parts_pm_per_V": {"r11": 0.67, "r41": 0.09}, "refractive_indices_for_light_polarised": {"across c": 1.793, "along c": 1.718}}, "measured": ["Measured: refractive index 1.79 (huntite, in the basal plane).", "Measured: refractive index 1.72 (huntite, along c)."], "ground_state": {"method": "r²SCAN", "program": "our DFT code", "energy_above_hull_meV_per_atom": 0, "magnetic_order_without_4f_moments": "none"}, "notes_on_the_results": {"notes": ["The electrons' response keeps r²SCAN's own gap, which is about 6.0 eV on its k-mesh, though a mesh can miss the band edges. The cell is clamped, as above its acoustic resonances, so the part that a piezoelectric strain adds is left out.", "The product n³r is largest for about the same light and field as r.", "The ratio of n³r to the clamped permittivity along the field is largest for about the same light and field as r."]}, "run_times": {"this_property": ["Our DFT code, r²SCAN DFPT Raman tensors and χ⁽²⁾ with their ground state (20 atoms, 3×3×3 k-mesh, 4×4×4 k-mesh for the field's response in a reduced basis): 5.8 min on 16 vCPUs (AMD EPYC).", "Our DFT code, r²SCAN DFPT Γ-point phonons, permittivity and Born charges with their ground state (20 atoms, 4×4×4 k-mesh): 4.8 min on 16 vCPUs (Intel Xeon).", "Together these used 2.8 vCPU-hours."]}}